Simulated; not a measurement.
{"formula": "AlVO4", "space_group": "C2/m", "property": "point defect", "of": {"defect": "V on Al's site"}, "method": {"name": "HSE06 supercell at one k-point, with the atoms held where r²SCAN left them after a search in PBEsol, and corrected for its size", "program": "VASP 6.6.1, with our DFT code for the band gap and the permittivities, and pydefect 0.10.1 for the correction"}, "notes": ["Charges from +2 to −4 were calculated, in a supercell of 96 atoms whose images lie 9.6 Å apart. There, at one mean-value k-point, away from Γ, VASP relaxed 36 defect structures with PBEsol, and then, with r²SCAN, the best at each charge that the defect held. A relaxation stops, often at its first step in the second functional, once it is predicted to gain under 4 meV more in the first or 8 meV in the second, and that gain is counted. One that runs out of steps may have up to 50 meV left. The size correction (after Kumagai and Oba) uses a static permittivity of 11 to 32 by axis.", "VASP then ran HSE06 on five of the defect's structures and on the perfect cell, with the atoms held. Those are the states that were stable in r²SCAN or might become so, with any other spin that lay lowest in PBEsol but that neither of the two could hold, and the hybrid hasn't tested any other charge. The valence-band top is the perfect cell's highest level, moved by r²SCAN's step from its k-point to the true top, and the gap of 3.9 eV is HSE06's by our DFT code.", "Where V has a partly filled d or f shell, its levels are less sure, since its structures and spins come from semilocal functionals, and a hybrid too can misplace such a shell.", "Only the nearest neighbours are listed, so longer bonds may be left out.", "The remaining notes are on the crystal's structure and ground state.", "In our tests on thirteen oxides of pentavalent V, the gap in r²SCAN was from 13% narrower than the measured one to 30% wider, and more often wider."], "caution": "Some of these results are doubtful; see the notes after them.", "values": {"host_band_gap_eV": 3.87, "stable_charges": [2, 1, 0, -1], "further_charges_may_be_stable": true, "transition_levels": [{"charges": "+2/+1", "above_valence_band_eV": 2.04, "below_conduction_band_eV": 1.83}, {"charges": "+1/0", "above_valence_band_eV": 2.2, "below_conduction_band_eV": 1.67}, {"charges": "0/-1", "above_valence_band_eV": 3.07, "below_conduction_band_eV": 0.8}]}, "structure": {"cell": {"a": 11.665, "b": 3.601, "c": 6.372, "beta": 107.87}, "sites": [["Al", "4i", 0.2053, 0, 0.3179], ["V", "4i", 0.1012, 0, 0.7386], ["O", "4i", 0.0515, 0, 0.3465], ["O", "4i", 0.1405, 0, 0.0088], ["O", "4i", 0.2616, 0, 0.6476], ["O", "4i", 0.3667, 0, 0.3027]], "relaxed_in": "r²SCAN", "starting_structure": "a calculated one from the Alexandria database"}, "ground_state": {"method": "r²SCAN", "program": "our DFT code", "energy_above_hull_meV_per_atom": 11, "magnetic_order": "none"}, "notes_on_the_results": {"notes": ["As the Fermi level rises through the gap, the defect's charge goes from +2 to +1, then 0, then −1. (+2/+1) lies 2.04 eV above the valence-band top and 1.83 eV below the conduction-band bottom. (+1/0) lies 2.20 eV above the valence-band top and 1.67 eV below the conduction-band bottom. (0/−1) lies 3.07 eV above the valence-band top and 0.80 eV below the conduction-band bottom.", "Counting from the valence-band top, the study from r²SCAN's energies, in the same gap, has (+2/+1) at 2.29 eV; (+1/0) at 2.51 eV; (0/−1) at 3.13 eV.", "At a charge of +2, it has 5 O at 1.67 to 1.94 Å, where Al had 6 O at 1.84 to 2.00 Å (of which 1 O is now 2.25 Å away). At a charge of +1, with one unpaired electron and 57% of the atoms' spin on one V, it has 5 O at 1.71 to 1.97 Å, where Al had 6 O at 1.84 to 2.00 Å (of which 1 O is now 2.23 Å away). At a charge of 0, with two unpaired electrons and 78% of the atoms' spin on three V, it has 5 O at 1.69 to 1.99 Å, where Al had 6 O at 1.84 to 2.00 Å (of which 1 O is now 2.23 Å away). At a charge of −1, with three unpaired electrons and 82% of the atoms' spin on three V, it has 5 O at 1.73 to 2.02 Å, where Al had 6 O at 1.84 to 2.00 Å (of which 1 O is now 2.23 Å away).", "At a charge of 0, HSE06 leaves a force of 2.7 eV/Å, net of any in the perfect cell, on an atom, so that state might gain up to some tenths of an eV by relaxing.", "These further numbers aren't settled. A state at a charge of −2 isn't counted, since a carrier is held only weakly or loosely, and a distortion that wasn't calculated might trap it. If it is counted, then by HSE06's own states, at +2, +1, 0, −1 and −2, (−1/−2) lies 0.09 eV below the conduction-band bottom. The energy of so spread an electron depends on the cell. At its one k-point, the perfect crystal's lowest empty level lies 0.00 eV above the conduction-band bottom, and the electron gains up to 0.13 eV by exchange with itself.", "The charge +1 is stable by only 0.08 eV, which is within this method's error, so it may not be stable at all. In such a compound of V, HSE06's gap may be too wide as well as too narrow, and the levels' depths err with it.", "The remaining notes are on the crystal's structure and ground state.", "The crystal lies 11 meV per atom above another structure of this formula, one from the Materials Project in space group P-1."], "on_the_method": {"known_error": "This sort of defect wasn't checked systematically, but donors' levels deeper than 0.1 eV were 0.3 eV from measured ones on average, and anion vacancies' 0.5 eV."}}, "run_times": {"this_property": ["Our DFT code, r²SCAN single point (12 atoms, 80 k-points): 7 s on 4 vCPUs (Intel Xeon).", "Our DFT code, HSE06 single point with band energies (12 atoms, 80 k-points, bands at 8 k-points): 76 s on 16 vCPUs (Intel Xeon).", "Our DFT code, r²SCAN single point with band energies (12 atoms, 196 k-points, bands at 4 k-points): 13 s on 4 vCPUs (Intel Xeon).", "Our DFT code, r²SCAN DFPT Γ-point phonons, permittivity and Born charges with their ground state (12 atoms, 120 k-points, further k-points of its own for the field's response): 20 s on 16 vCPUs (AMD EPYC).", "pydefect, finite-size charge corrections, 40 runs: 2 to 4 s each on 4 vCPUs, summing to 1.7 min.", "Its runs, timed or not, include those on the perfect crystal, and the semilocal search for the defect's structures."]}}